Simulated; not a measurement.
{"formula": "Ca2LaNi", "space_group": "Cmcm", "property": "magnetic moments under pressure", "method": {"name": "r²SCAN, from cells of slightly less and more volume with the shape and atoms relaxed, at 0 K", "program": "dft", "known_error": "In our tests of r²SCAN on three strongly magnetic metals, the net moment's fall with pressure was within 12% of the measured one in two of them, but three times too small in YFe₂, and in 29 crystals whose d ln m/d ln V was 1 or more, another meta-GGA found no magnetic order in half, and typically differed by a factor of two in the rest."}, "caution": "The crystal's structure or ground state is in some doubt; see the notes after the results.", "values": {"log_moment_slope_with_log_volume": -0.58, "hydrostatic_bulk_modulus_GPa": null}, "structure": {"cell": {"a": 3.824, "b": 12.923, "c": 10.165}, "sites": [["Ca", "8f", 0, 0.1442, 0.0733], ["La", "4c", 0, 0.4042, 0.25], ["Ni", "4c", 0, 0.7652, 0.25]], "relaxed_in": "r²SCAN", "starting_structure": "a calculated one from the Alexandria database"}, "ground_state": {"method": "r²SCAN", "program": "dft", "energy_above_hull_meV_per_atom": 53, "magnetic_order": "ferromagnetic", "kind_of_order_is_decided_in_this_method": false}, "notes_on_the_results": {"notes": ["With 2% less and more volume (steps of 0.02 in ln V), and the shape and atoms relaxed, in the same magnetic order, the pressure changes by +0.51 and −0.47 GPa, which is a bulk modulus of 24.6 GPa. Each 1% of volume changes a by 0.22%, b by 0.37% and c by 0.41%. Since layers, chains and molecules are too easily squeezed without dispersion forces, that modulus can't be trusted, and nor can a slope per GPa, so neither counts as a result.", "The integral of the spin density's size, which is 0.13 μB per atom, changes by +0.87% when squeezed and by −1.45% when stretched, so d ln m/d ln V is −0.58. The net moment changes by +0.003 and −0.008 μB per formula unit.", "The remaining notes are on the crystal's structure and ground state.", "The magnetic order is undecided, since a rougher run with opposed spins, which are slight within the atomic spheres, ended near or below parallel spins and wasn't followed up. DFT often gives a metal weak moments that the real one lacks, so this one's may not be real."]}, "run_times": {"this_property": ["r²SCAN relaxation in a fixed cell, 8 runs (8 atoms, 432 k-points, spin-polarised): from 35 s (2 steps) to 2.0 min (3 steps) on 16 vCPUs, summing to 9.2 min."]}}